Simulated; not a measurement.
{"step": "CHNH* → CH* + NH*", "face": "Co(0001)", "about": "Part of a network of reactions for the thermal atomic layer deposition of Co on itself. The slab was cut from the crystal at rev-vdW-DF2's lattice (a = 2.478, c = 4.003 Å), and is 6.0 Å thick, with its lowest 50% of atoms held. It's a magnet in rev-vdW-DF2, with up to 1.7 μB on an atom, and the learned potentials that proposed its structures take no spin. In rev-vdW-DF2's tests of this slab with Cl, CO and an adatom, a finer k-mesh than the energies' moved an energy of adsorption by up to 0.02 eV (1.2%), a wider cell (where the site was the same) by 0.01 eV (0.7%), and more held layers by 0.02 eV (0.9%), where the percentages are of those energies' mean size. r²SCAN+rVV10 makes the clean slab a stronger magnet than rev-vdW-DF2 does (1.80 μB an atom against 1.67), and can stand apart on it: counted from CH₄ and H₂, it puts a C atom 0.67 eV higher, against at most 0.13 on the pure metals without spin.", "method": "Plane-wave PAW DFT in our DFT code. rev-vdW-DF2 made the structures and vibrations, from starts that learned potentials proposed, and r²SCAN+rVV10, optB88-vdW and RPBE are single points on those structures. optB88-vdW is close kin to rev-vdW-DF2, so their agreement shows little, and RPBE has no dispersion, so it binds large fragments too weakly. A star marks what is adsorbed. Each fragment is alone in its cell on a clean face, where a film that grows is crowded and rough. Energies are electronic, with no zero-point energy unless they say so. The slab is Co64, with its lowest 32 atoms held, in a cell of 0.85 nm² by 22.5 Å, with a dipole correction. Its k-mesh is 2×2 shifted for structures and 3×3 shifted for energies, which are extrapolated from a Gaussian smearing of 0.2 eV. Each energy had a search for lower electronic states. rev-vdW-DF2's also tested for a magnet, and the other methods have spin only where it found one. Wavenumbers are with the slab held still, so by the reduced mass the stretch of a bond to one of its atoms is too low, by up to about half where that atom is much the lighter. Reactants and products are each at their lowest found, and apart, from runs that aren't among those timed here. Atoms count as bonded within 1.22 times the sum of their covalent radii plus 0.1 Å, and hollows of different stacking aren't told apart.", "search": "The learned potential PET-MAD began 18 scans and 40 guesses with the bonds half made, and refined the lowest, which it also tried at 24 other places. Another learned potential climbed from 32 copies of the lowest tops. DFT tried 2 of the lowest paths, and a lower one may exist. Moves between sites and conformers are taken to be faster than the step. One calculator jumped between all these structures, which is the likely cause of any warning on its trajectory's energy.", "known_errors": ["Against 15 barriers of small molecules on Ru, Rh, Ir and NiAl, derived from measurements (three are those of functionals that match molecular beams, one of them RPBE), the mean absolute error was 0.41 eV (46% of the mean size) in rev-vdW-DF2, 0.50 (55%) in r²SCAN+rVV10, 0.35 (39%) in optB88-vdW and 0.16 (18%) in RPBE. On average rev-vdW-DF2 put the 7 from the gas 0.56 eV (77%) too low, the 5 splittings on the surface 0.29 eV (31%) too low and the 3 recombinations 0.28 eV (22%) too high. In rev-vdW-DF2, 29 differences between them of over 0.2 eV (0.87 on average) were 58% off, and 86% had the right sign. So rev-vdW-DF2 missed our pass mark (0.2 eV and 25%, with differences under 50% off and 85% right in sign). RPBE met it. Trends between faces are barely tested. No measured case had a halogen, a precursor or a large ligand, or was on Mo or a silicide.", "A random 162 steps were searched again on PET-MAD alone, about three times as hard and from another seed. In rev-vdW-DF2 its top was over 0.1 eV lower (about 14% of a typical barrier) in 24, and that much higher in 11. Only 10 of the lower ones were converged saddles that lead to the products, and those were at most 0.5 eV lower.", "As a test of the program alone, VASP made r²SCAN+rVV10 single points on the same structures for 1099 steps of smaller fragments without spin. Its barriers differed from our DFT code's by a mean 0.004 eV (0.6% of their mean size), and by at most 0.03."], "outcome": "The top is a saddle that was converged on DFT's forces, with a negative curvature along its mode. DFT relaxations from its two sides gave the structures before and after it. Those could stop at 0.05 eV/Å, so either may be a shelf and no true minimum.", "top_above_the_reactants_eV": {"rev-vdW-DF2": 0.8, "r²SCAN+rVV10": 1.03, "optB88-vdW": 0.79, "RPBE": 0.85, "range": "0.24 eV, 28% of their mean size (0.24 eV without RPBE)"}, "reaction_energy_eV": {"rev-vdW-DF2": -0.45, "r²SCAN+rVV10": 0.02, "optB88-vdW": -0.49, "RPBE": -0.37, "range": "0.51 eV, 153% of their mean size (0.51 eV without RPBE)", "signs": "too near zero to tell"}, "rates": {"about": "By transition-state theory, at kT/h over the highest in free energy of the top and the two sides, with no tunnelling, diffusion or count of equivalent paths. Where two fragments meet, a constant is per site, and is to be multiplied by both coverages. The adsorbate's atoms vibrate harmonically on a rigid slab, with imaginary modes and those under 50 cm⁻¹ raised to that, which understates the entropy of what is loosely bound.", "°C": [200, 300, 400], "forward": {"rev-vdW-DF2_zero_point_change_to_the_top_eV": -0.07, "rev-vdW-DF2_prefactor_over_the_top_at_300_°C_per_s": "5.8e+12", "log10_rate_constant_per_s": {"rev-vdW-DF2": [4.9, 6.3, 7.3], "r²SCAN+rVV10": [2.4, 4.3, 5.6], "optB88-vdW": [5.0, 6.4, 7.4], "RPBE": [4.3, 5.9, 6.9], "range": [2.6, 2.1, 1.8], "range_without_RPBE": [2.6, 2.1, 1.8]}}, "backward": {"rev-vdW-DF2_zero_point_change_to_the_top_eV": -0.01, "rev-vdW-DF2_prefactor_over_the_top_at_300_°C_per_s": "1.1e+13", "log10_rate_constant_per_s": {"rev-vdW-DF2": [-0.2, 2.1, 3.8], "r²SCAN+rVV10": [2.3, 4.2, 5.6], "optB88-vdW": [-0.6, 1.8, 3.5], "RPBE": [0.1, 2.4, 4.0], "range": [2.9, 2.4, 2.1], "range_without_RPBE": [2.9, 2.4, 2.1]}}}, "in_rev-vdW-DF2": {"apart": {"CHNH*": "C to 3 Co; N to 3 Co", "CH*": "C to 3 Co", "NH*": "N to 3 Co"}, "along_the_path": {"before": {"eV_against_the_top_on_the_structures_mesh": -0.77, "parting_C1–N3_Å": 1.38, "bonded": "C to 3 Co; N to 3 Co"}, "top": {"eV_against_the_top_on_the_structures_mesh": 0.0, "parting_C1–N3_Å": 1.95, "bonded": "C to 3 Co; N to 3 Co"}, "after": {"eV_against_the_top_on_the_structures_mesh": -1.13, "parting_C1–N3_Å": 2.75, "bonded": "C to 3 Co; N to 3 Co"}}, "at_the_top": {"bonds_to_the_slab_Å": {"C1–Co(s)": [1.8, 1.96, 1.97], "N3–Co(s)": [1.83, 1.92, 1.93]}, "own_bonds_Å": {"C1–H2": 1.1, "N3–H4": 1.02}, "bader_charge_e": -0.97, "bader_charges_e": {"C1": -0.44, "H2": 0.07, "N3": -1.0, "H4": 0.39}, "work_function_eV": {"clean": 5.21, "with_it": 4.63}, "d_band_centre_of_the_bonded_atoms_when_clean_eV": -1.39, "moment_of_the_cell_μB": {"clean": 106.89, "with_it": 104.61}, "largest_move_of_a_slab_atom_Å": 0.2, "wavenumbers_cm-1": "48 196 320 381 504 586 680 692 858 925 3018 3382", "structure_Å": "C1 0.00 0.00 1.32; H2 0.00 -0.10 2.41; N3 -0.02 1.95 1.28; H4 -0.02 2.08 2.30; Co(s) 1.26 1.00 0.20; Co(s) -0.01 -1.21 -0.02; Co(s) -1.28 0.99 0.19; Co(s) -0.01 3.26 0.00"}}, "doubts": ["Some of these results are doubtful; see the notes after them."], "notes_on_the_results": {"doubts": ["On a rigid slab the saddle has no imaginary mode, so its lowest one is left out of the rates."]}, "run_times": ["a search for a fragment's poses with the learned potential PET-MAD (68 atoms): 248 s on 16 vCPUs (Intel Xeon).", "a search for a step's saddles with the learned potential PET-MAD (68 atoms): 717 s on 16 vCPUs (Intel Xeon).", "rev-vdW-DF2 search for a saddle and its ends in our DFT code, with the learned potential PET-MAD choosing the steps (68 atoms): 679 s on 16 vCPUs (AMD EPYC).", "rev-vdW-DF2 relaxation of a slab in our DFT code (64 atoms): 82 s on 16 vCPUs (Intel Xeon).", "rev-vdW-DF2 single point on a slab in our DFT code, with a search for lower electronic states, 3 runs (64 to 68 atoms): 138 to 294 s each on 16 vCPUs (Intel Xeon).", "r²SCAN+rVV10 single point on a slab in our DFT code, with a search for lower electronic states, 2 runs (64 to 68 atoms): 241 to 807 s each on 16 vCPUs (AMD EPYC, Intel Xeon).", "optB88-vdW single point on a slab in our DFT code, with a search for lower electronic states, 2 runs (64 to 68 atoms): 277 to 307 s each on 16 vCPUs (Intel Xeon).", "RPBE single point on a slab in our DFT code, with a search for lower electronic states, 2 runs (64 to 68 atoms): 124 to 237 s each on 16 vCPUs (AMD EPYC, Intel Xeon).", "searches for saddles and their ends with a learned potential, and not DFT (68 atoms): 10 s on one shared H100.", "rev-vdW-DF2 force constants of an adsorbate by finite differences in our DFT code (68 atoms): 593 s on 16 vCPUs (Intel Xeon)."]}